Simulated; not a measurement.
{"formula": "AgSbS2", "space_group": "C2/c", "property": "point defect", "of": {"defect": "S vacancy", "site": ["S", "8f", 0.1439, 0.1522, 0.699]}, "method": {"name": "HSE06 supercell at one k-point, with the atoms held where r²SCAN left them after a search in PBEsol, and corrected for its size", "program": "VASP 6.6.1, with our DFT code for the band gap and the permittivities, and pydefect 0.10.1 for the correction", "known_error": "Seven anion vacancies' levels were 0.5 eV from measured ones on average."}, "notes": ["The remaining notes are on the crystal's structure and ground state.", "r²SCAN puts Cu's and Ag's filled d levels too high, so such a compound's gap is typically 0.6 to 1.1 eV too narrow, and can close."], "caution": "Some of these results are doubtful; see the notes after them.", "values": {"host_band_gap_eV": 2.12, "stable_charges": [2, 0], "further_charges_may_be_stable": true, "transition_levels": [{"charges": "+2/0", "above_valence_band_eV": 0.72, "below_conduction_band_eV": 1.4}]}, "structure": {"cell": {"a": 12.796, "b": 4.627, "c": 13.274, "beta": 98.65}, "sites": [["Ag", "4a", 0, 0, 0], ["Ag", "4e", 0, 0.4918, 0.25], ["Sb", "8f", 0.2451, 0.0244, 0.8722], ["S", "8f", 0.1087, 0.3075, 0.4142], ["S", "8f", 0.1439, 0.1522, 0.699]], "relaxed_in": "r²SCAN", "starting_structure": "a measured one from the Crystallography Open Database"}, "ground_state": {"method": "r²SCAN", "program": "our DFT code", "energy_above_hull_meV_per_atom": 0, "magnetic_order": "none"}, "notes_on_the_results": {"notes": ["Charges from +2 to 0 were calculated, in a supercell of 80 atoms whose images lie 12.8 Å apart. There, at one mean-value k-point, away from Γ, VASP relaxed eight defect structures with PBEsol, and then, with r²SCAN, the best at each charge that the defect held. A relaxation stops, often at its first step in the second functional, once it is predicted to gain under 4 meV more in the first or 8 meV in the second, and that gain is counted. One that runs out of steps may have up to 50 meV left. The size correction (after Kumagai and Oba) uses a static permittivity of 11 to 21 by axis. Of two sites it is on the one that is lowest at a charge of +2, by 0.31 eV in PBEsol. Its other charges were started only there, and on another site its levels may differ.", "VASP then ran HSE06 on three of the defect's structures and on the perfect cell, with the atoms held. Those are the states that were stable in r²SCAN or might become so, and the hybrid hasn't tested any other charge. The valence-band top is the perfect cell's highest level, moved by r²SCAN's step from its k-point to the true top, and the gap of 2.1 eV is HSE06's by our DFT code. These values leave out spin–orbit coupling, which narrows the ground state's gap by 0.03 eV.", "As the Fermi level rises through the gap, the defect's charge seems to go from +2 to 0. (+2/0) lies 0.72 eV above the valence-band top and 1.40 eV below the conduction-band bottom. It takes more than one electron at once (negative U), and there the charge +1 lies 0.25 eV higher. No negative state was found to be stable in the gap.", "Counting from the valence-band top, the study from r²SCAN's energies, in the same gap, has (+2/0) at 0.72 eV.", "At a charge of +2, its 2 nearest Sb (at first 2.51 to 2.53 Å away) move about 0.7 Å outwards, and its nearest Ag (at first 2.63 Å away) moves about 0.45 Å outwards. At a charge of 0, its 2 nearest Sb (at first 2.51 to 2.53 Å away) move by up to 0.8 Å inwards, and its nearest Ag (at first 2.63 Å away) moves about 0.45 Å outwards.", "No run was made at a negative charge, since the search stops where PBEsol shows no level of the defect's own for more electrons, so such a state isn't ruled out.", "The study in r²SCAN has these doubts, which the hybrid hasn't tested. With the Fermi level at the conduction-band bottom, Sb on S's site and a distant vacancy of Sb together cost 2.0 eV less, so there this vacancy may turn into such a pair. A separate search, for the crystal's doping limits, found this defect lower, with a formation energy at the valence-band top of 2.68 eV at a charge of −1 and 4.23 eV at −2, though perhaps on another site. So a stable charge or a level may be missing or wrong here.", "The remaining notes are on the crystal's structure and ground state.", "Learned potentials relaxed some other structures of this formula and put them higher, and DFT didn't calculate them, so one may still be lower."]}, "run_times": {"this_property": ["Our DFT code, r²SCAN single point (16 atoms, 30 k-points): 12 s on 4 vCPUs (AMD EPYC).", "Our DFT code, HSE06 single point with band energies (16 atoms, 30 k-points, bands at 4 k-points): 2.3 min on 16 vCPUs (AMD EPYC).", "Our DFT code, r²SCAN single point with band energies (16 atoms, 60 k-points, bands at 4 k-points): 20 s on 4 vCPUs (AMD EPYC).", "Our DFT code, r²SCAN DFPT Γ-point phonons, permittivity and Born charges with their ground state (16 atoms, 40 k-points, further k-points of its own for the field's response): 3.3 min on 16 vCPUs (AMD EPYC).", "pydefect, finite-size charge corrections, 9 runs: 2 to 3 s each on 4 vCPUs (AMD EPYC), summing to 25 s.", "Its runs, timed or not, include those on the perfect crystal, and the semilocal search for the defect's structures."]}}